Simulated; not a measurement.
{"material": "amorphous SiO₂/largely crystalline HfO₂ with an oxide layer of 75% Nb and 25% Ca", "family": "dipole layers between amorphous silica and largely crystalline hafnia", "design": {"dopant": "Ca", "codopant": "Nb", "share": 75}, "added_cations_1e14_per_cm2": {"Ca": 1.81, "Nb": 5.44}, "method": "Learned potentials made this structure. NEP89 quenched the two films, and PET-MAD relaxed them, and then, with every mass set to 25 u, melted the middle of the stack at 5000 K, held it at 3200 K for 4.5 ps, cooled it to 1400 K in 9 ps and then to 100 K, and relaxed it. r²SCAN at 500 eV (PAW, Γ point, dipole correction) then relaxed it for up to 12 steps, towards 0.12 eV/Å. Atoms tagged 0 stayed where the potentials put them, and those tagged 2 moved as one body. The undoped stacks' and crystalline oxides' values were calculated beforehand in the DFT code, with the same PAW files. A threshold shift is the vacuum step of a blank, which is the same stack with a layer of HfO₂, less this stack's.", "check_against_measurements": "This method missed its check: for six elements, differences between mean shifts were 0.32 V off, where 0.25 was allowed and predicting no change gives 0.44. That supports a large change's direction, and not its size. The other quantities are unchecked. No measured shift was compared for Ca. No measured shift was compared for Nb.", "limits": "There is no silicon channel, gate metal or fixed charge, and the layer was put at the interface by hand. The potentials have no explicit long-range electrostatics. PET-MAD's energies favour large dipoles more than r²SCAN's do, so it probably exaggerates differences between layers. The slab's free faces can set its gap. The melt's height is fixed by an assumed volume for each oxide, which the added thickness mostly repeats.", "note": "This is one small glass. Its step scatters from glass to glass by 0.6 to 1.2 V, depending on the layer, so only the mean of many is a prediction. A state's shares are as the DFT code divides it among the atoms, and another division would give other shares.", "zero_of_the_shifts": "The blank only adds HfO₂ to HfO₂, which should shift nothing, yet its vacuum step lies 0.26 ± 0.05 V from that of the stack with no layer, for an unknown cause. So the zero of these shifts is unsure by about that much, and those from the blank were mostly more negative than the measured ones.", "threshold_shift_of_all_cells_V": {"mean": -0.289, "standard_error": 0.073, "cells": 126, "mean_from_the_stack_with_no_layer": -0.029}, "r2SCAN": {"vacuum_step_hafnia_less_silica_eV": -0.651, "slab_gap_eV": 3.398, "highest_filled_state_shares": {"O": 0.95, "Si": 0.0, "Hf": 0.03, "Ca": 0.0, "Nb": 0.01}, "lowest_empty_state_shares": {"O": 0.32, "Si": 0.01, "Hf": 0.02, "Ca": 0.0, "Nb": 0.65}, "threshold_shift_V": -0.688, "largest_force_left_eV_per_angstrom": 0.117, "dopants": {"Ca": {"effective_coordination_number": 5.07, "oxygen_bond_angstrom": 2.352, "share_of_its_oxygens_on_Si": 0.56, "share_of_its_oxygens_on_Hf": 0.0}, "Nb": {"effective_coordination_number": 4.84, "oxygen_bond_angstrom": 1.929, "share_of_its_oxygens_on_Si": 0.23, "share_of_its_oxygens_on_Hf": 0.58}}, "Si_O_Si_bridges": 42, "oxygens_on_one_Si": 11, "O_O_bonds": 0}, "structure_from_the_learned_potentials": {"cell_angstrom": [10.5, 10.5, 30.0], "elements": "O Si O O O O Si O O O Si O O O Si O O Si O Si O Si O O O Si O Si Si O Si Si O O O O Si O O O O O Si O O O O O Si Si Si Si O O O O O O O O Si O O Si Si Si O O Si O Si O Hf O O O Hf Hf Hf O O O Hf Hf O O O Hf Hf O O Hf O O O O Hf O O Hf Hf Hf O O O O O O Hf O Hf O O O O O Hf O Hf Hf O Hf O Hf O O O O O O Hf O Hf O O O O O Hf Hf O O O O O Ca O Nb O O Nb Nb O Nb Nb O O O O O O O O O O Ca O Nb O", "tags": "1010111101100101101110101000101111011100001000010010101001000001011011002222222111221221121211111221122211222111212121212121212122112212121112111111111111111111111111111", "positions_angstrom": [[4.628, 1.233, 13.46], [9.276, 6.598, 9.038], [10.101, 10.489, 12.68], [2.996, 5.014, 5.321], [8.108, 2.891, 10.932], [8.75, 8.229, 12.279], [5.858, 5.274, 16.161], [8.07, 9.847, 14.302], [1.563, 6.036, 7.052], [8.591, 6.319, 10.475], [0.854, 0.77, 11.993], [9.256, 2.443, 7.606], [2.486, 1.594, 9.046], [3.054, 0.864, 15.557], [8.118, 1.306, 7.495], [6.488, 0.706, 11.409], [4.562, 4.789, 12.557], [5.619, 5.34, 8.592], [1.453, 10.329, 10.792], [2.784, 0.323, 10.024], [5.261, 2.753, 11.121], [3.418, 9.474, 7.575], [9.401, 2.53, 17.236], [8.483, 7.932, 8.52], [3.112, 9.473, 13.776], [4.455, 5.193, 6.024], [5.246, 6.572, 5.662], [1.819, 4.564, 6.389], [3.932, 8.254, 14.438], [4.248, 5.209, 7.682], [3.179, 0.573, 13.996], [1.136, 3.606, 10.501], [0.528, 4.746, 11.409], [9.001, 5.696, 13.03], [0.328, 7.123, 8.985], [6.606, 6.564, 12.26], [9.261, 9.26, 13.422], [2.827, 3.766, 10.66], [0.644, 3.569, 8.893], [4.739, 2.2, 7.738], [10.146, 8.079, 6.611], [4.772, 8.794, 7.0], [8.247, 6.679, 12.04], [6.522, 4.073, 8.073], [7.016, 1.912, 6.461], [3.622, 9.763, 9.178], [6.17, 6.789, 8.12], [4.101, 7.177, 13.225], [5.922, 2.996, 6.982], [5.887, 7.631, 6.747], [7.179, 1.795, 10.415], [8.675, 8.676, 7.094], [1.935, 1.132, 13.141], [8.685, 10.321, 7.143], [0.546, 2.192, 11.238], [0.257, 4.085, 6.286], [2.465, 3.141, 6.91], [5.799, 5.954, 14.696], [2.119, 8.528, 7.428], [7.323, 1.287, 8.91], [10.026, 3.853, 7.739], [3.101, 0.407, 6.842], [5.366, 3.873, 5.722], [5.338, 6.111, 13.155], [0.922, 7.451, 7.491], [5.041, 1.301, 11.906], [3.809, 0.629, 11.199], [9.201, 5.213, 8.14], [4.338, 4.147, 11.089], [5.142, 5.156, 10.106], [3.167, 1.871, 7.59], [7.318, 8.254, 6.257], [9.741, 2.489, 23.149], [8.386, 9.493, 24.61], [3.136, 5.989, 24.619], [8.386, 5.988, 24.611], [9.754, 5.988, 23.142], [7.085, 4.236, 24.248], [9.754, 9.49, 23.141], [9.504, 6.026, 21.011], [1.709, 9.593, 20.863], [0.716, 6.764, 17.204], [1.839, 7.739, 24.249], [7.091, 7.74, 24.241], [9.892, 4.328, 19.121], [8.328, 0.753, 22.659], [5.936, 2.491, 24.677], [5.46, 2.412, 19.287], [8.118, 7.705, 20.536], [3.078, 4.231, 22.668], [6.801, 5.881, 17.302], [1.831, 0.741, 24.256], [6.983, 2.57, 20.823], [4.202, 9.405, 21.016], [4.146, 7.734, 19.042], [2.029, 5.038, 15.517], [5.529, 9.481, 19.377], [0.684, 2.489, 24.679], [5.607, 4.237, 22.864], [3.047, 4.403, 20.495], [0.069, 2.342, 18.961], [4.502, 5.989, 23.147], [0.358, 4.237, 22.866], [5.946, 5.994, 24.669], [1.589, 7.876, 19.219], [4.183, 2.416, 21.009], [3.09, 7.741, 22.665], [5.606, 0.743, 22.865], [4.49, 2.49, 23.156], [9.553, 2.439, 20.92], [2.864, 1.542, 17.366], [4.211, 6.209, 21.024], [5.947, 9.488, 24.671], [0.069, 9.4, 17.153], [5.617, 7.741, 22.853], [7.059, 5.767, 20.337], [7.084, 0.742, 24.248], [1.799, 2.743, 20.179], [4.501, 9.491, 23.149], [0.237, 9.493, 19.361], [3.127, 2.492, 24.637], [2.731, 0.854, 20.583], [8.328, 4.23, 22.66], [8.254, 4.137, 20.469], [0.694, 5.993, 24.673], [9.497, 9.409, 21.003], [3.135, 9.492, 24.621], [4.406, 2.623, 17.563], [0.358, 0.744, 22.866], [3.077, 0.753, 22.67], [5.606, 6.168, 18.928], [1.463, 0.669, 18.809], [1.833, 4.236, 24.255], [8.378, 2.491, 24.628], [8.067, 8.218, 16.455], [0.368, 7.74, 22.856], [1.319, 2.833, 17.202], [8.341, 7.741, 22.655], [8.028, 0.75, 20.585], [0.38, 6.116, 19.365], [9.525, 7.719, 19.003], [0.694, 9.486, 24.672], [7.202, 3.276, 18.392], [5.645, 9.409, 17.289], [3.135, 7.631, 15.711], [0.724, 5.688, 13.447], [6.588, 0.695, 19.114], [7.557, 2.621, 16.565], [9.426, 0.625, 19.108], [6.99, 0.896, 16.229], [9.929, 7.943, 16.367], [6.764, 9.512, 15.86], [6.977, 9.486, 20.898], [2.928, 7.783, 20.581], [10.429, 3.645, 15.801], [3.997, 0.622, 19.04], [10.218, 8.327, 14.485], [4.446, 5.564, 16.992], [0.518, 3.447, 14.094], [1.738, 6.045, 20.898], [9.858, 5.342, 15.793], [6.191, 3.732, 15.843], [8.635, 3.01, 15.012], [2.228, 5.201, 18.577], [4.774, 4.365, 19.469], [9.225, 3.477, 12.706], [5.434, 8.834, 14.709], [2.569, 6.08, 16.825], [6.718, 7.874, 19.095]]}, "structure_after_r2SCAN": {"cell_angstrom": [10.5, 10.5, 30.0], "elements": "O Si O O O O Si O O O Si O O O Si O O Si O Si O Si O O O Si O Si Si O Si Si O O O O Si O O O O O Si O O O O O Si Si Si Si O O O O O O O O Si O O Si Si Si O O Si O Si O Hf O O O Hf Hf Hf O O O Hf Hf O O O Hf Hf O O Hf O O O O Hf O O Hf Hf Hf O O O O O O Hf O Hf O O O O O Hf O Hf Hf O Hf O Hf O O O O O O Hf O Hf O O O O O Hf Hf O O O O O Ca O Nb O O Nb Nb O Nb Nb O O O O O O O O O O Ca O Nb O", "tags": "1010111101100101101110101000101111011100001000010010101001000001011011002222222111221221121211111221122211222111212121212121212122112212121112111111111111111111111111111", "positions_angstrom": [[4.688, 1.506, 13.442], [9.276, 6.598, 9.038], [10.179, 10.714, 12.606], [2.996, 5.014, 5.321], [8.277, 3.003, 10.805], [8.877, 8.422, 12.112], [6.077, 5.715, 16.03], [8.099, 10.108, 14.039], [1.563, 6.036, 7.052], [8.565, 6.36, 10.452], [0.952, 0.988, 11.987], [9.256, 2.443, 7.606], [2.486, 1.594, 9.046], [3.165, 1.221, 15.526], [8.118, 1.306, 7.495], [6.588, 0.945, 11.469], [4.516, 5.146, 12.535], [5.619, 5.34, 8.592], [1.584, 10.461, 10.886], [2.891, 0.381, 10.049], [5.242, 3.011, 11.238], [3.418, 9.474, 7.575], [9.732, 3.084, 17.056], [8.483, 7.932, 8.52], [3.145, 9.809, 13.732], [4.455, 5.193, 6.024], [5.246, 6.572, 5.662], [1.819, 4.564, 6.389], [4.082, 8.655, 14.35], [4.248, 5.209, 7.682], [3.241, 0.896, 13.977], [1.155, 3.776, 10.475], [0.506, 4.967, 11.286], [8.968, 5.942, 12.989], [0.328, 7.123, 8.985], [6.603, 6.884, 12.114], [9.338, 9.468, 13.282], [2.829, 3.943, 10.642], [0.644, 3.569, 8.893], [4.739, 2.2, 7.738], [10.146, 8.079, 6.611], [4.772, 8.794, 7.0], [8.242, 6.902, 11.962], [6.522, 4.073, 8.073], [7.016, 1.912, 6.461], [3.622, 9.763, 9.178], [6.17, 6.789, 8.12], [4.178, 7.583, 13.126], [5.922, 2.996, 6.982], [5.887, 7.631, 6.747], [7.381, 1.844, 10.4], [8.675, 8.676, 7.094], [2.002, 1.464, 13.12], [8.685, 10.321, 7.143], [0.6, 2.378, 11.22], [0.257, 4.085, 6.286], [2.465, 3.141, 6.91], [5.898, 6.364, 14.562], [2.119, 8.528, 7.428], [7.323, 1.287, 8.91], [10.026, 3.853, 7.739], [3.101, 0.407, 6.842], [5.366, 3.873, 5.722], [5.354, 6.464, 13.051], [0.922, 7.451, 7.491], [5.118, 1.538, 11.901], [3.998, 0.743, 11.125], [9.201, 5.213, 8.14], [4.317, 4.36, 11.134], [5.146, 5.288, 10.1], [3.167, 1.871, 7.59], [7.318, 8.254, 6.257], [10.102, 3.067, 22.973], [8.747, 10.07, 24.433], [3.496, 6.566, 24.443], [8.747, 6.566, 24.434], [10.115, 6.565, 22.966], [7.446, 4.814, 24.072], [10.115, 10.068, 22.964], [9.846, 6.608, 20.849], [2.05, 10.136, 20.676], [0.97, 7.162, 17.133], [2.2, 8.316, 24.073], [7.452, 8.317, 24.064], [10.211, 4.879, 18.963], [8.688, 1.33, 22.483], [6.297, 3.069, 24.501], [5.787, 2.958, 19.107], [8.447, 8.274, 20.359], [3.439, 4.809, 22.492], [7.043, 6.404, 17.106], [2.192, 1.318, 24.08], [7.327, 3.133, 20.647], [4.539, 9.984, 20.851], [4.448, 8.294, 18.889], [2.211, 5.456, 15.416], [5.853, 10.051, 19.218], [1.045, 3.067, 24.502], [5.968, 4.814, 22.688], [3.405, 4.948, 20.339], [0.391, 2.895, 18.791], [4.863, 6.567, 22.97], [0.719, 4.814, 22.69], [6.307, 6.572, 24.493], [1.894, 8.407, 19.05], [4.523, 2.973, 20.84], [3.451, 8.319, 22.488], [5.966, 1.321, 22.688], [4.85, 3.068, 22.979], [9.897, 2.996, 20.742], [3.164, 2.085, 17.251], [4.577, 6.773, 20.84], [6.308, 10.065, 24.494], [0.385, 9.803, 16.929], [5.978, 8.318, 22.676], [7.412, 6.327, 20.142], [7.445, 1.32, 24.072], [2.148, 3.285, 19.996], [4.862, 10.068, 22.972], [0.573, 10.036, 19.157], [3.488, 3.07, 24.461], [3.066, 1.404, 20.432], [8.689, 4.808, 22.484], [8.585, 4.696, 20.312], [1.055, 6.57, 24.497], [9.853, 9.959, 20.806], [3.496, 10.07, 24.444], [4.733, 3.146, 17.387], [0.719, 1.321, 22.689], [3.438, 1.33, 22.494], [5.91, 6.729, 18.782], [1.778, 1.206, 18.643], [2.194, 4.814, 24.079], [8.739, 3.069, 24.452], [8.29, 8.791, 16.369], [0.729, 8.317, 22.68], [1.636, 3.381, 17.055], [8.702, 8.319, 22.479], [8.373, 1.311, 20.407], [0.711, 6.653, 19.254], [9.823, 8.249, 18.798], [1.055, 10.064, 24.496], [7.538, 3.795, 18.2], [5.845, 9.946, 17.148], [3.349, 8.048, 15.66], [0.689, 6.181, 13.28], [6.927, 1.251, 18.936], [7.862, 3.094, 16.401], [9.753, 1.174, 18.916], [7.308, 1.352, 15.999], [10.123, 8.326, 16.305], [6.95, 9.987, 15.702], [7.327, 10.056, 20.728], [3.248, 8.341, 20.415], [10.74, 4.207, 15.65], [4.323, 1.18, 18.889], [10.295, 8.604, 14.361], [4.683, 5.984, 16.884], [0.737, 3.936, 13.931], [2.099, 6.628, 20.779], [10.103, 5.903, 15.581], [6.482, 4.194, 15.696], [8.92, 3.513, 14.876], [2.548, 5.694, 18.506], [5.141, 4.908, 19.328], [9.359, 3.764, 12.603], [5.555, 9.271, 14.602], [2.807, 6.5, 16.71], [7.023, 8.429, 18.941]]}, "run_times": ["melt and quench of 2 cells with the learned potential PET-MAD, 64 runs (169 atoms): 3,051 to 6,367 s each on 4 vCPUs (AMD EPYC).", "r²SCAN relaxation, 128 runs (169 atoms): 98 to 828 s each on 16 vCPUs (AMD EPYC, Intel Xeon).", "HSE06 single point, 3 runs (169 atoms): 492 to 898 s each on 16 vCPUs (AMD EPYC, Intel Xeon)."]}